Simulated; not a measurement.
{"formula": "GaAs", "space_group": "F-43m", "property": "relaxed structure and ground state", "method": {"name": "r²SCAN+D3", "program": "dft", "in_general": "The crystal is relaxed with density functional theory in a plane-wave PAW code, using r²SCAN+D3, with spin. That is r²SCAN, a meta-GGA functional, with the D3(BJ) correction for dispersion forces. DFT starts from a learned potential's guess (PET-MAD or PET-OMat) where that lies near the starting structure, and from the starting structure too where the guess goes far. A few collinear magnetic orders are tried wherever a moment survives, and the relaxation keeps the starting symmetry unless such an order lowers it. All this is at 0 K, for perfectly ordered crystals, without zero-point energy, spin–orbit coupling or a Hubbard U. D3 adds an attraction between pairs of atoms, whose strength goes by their elements and their numbers of neighbours. It is used with Becke–Johnson damping and without its three-body term. D4 has one, but its pair terms differ too, since they depend on charges and have other fitted numbers. In the binding between layers, chains or molecules, that difference outweighed the triples in about half of 38 crystals that we compared. For some elements the pairs' strength can change abruptly with the number of neighbours, which put steps of up to 75 meV per atom in the energies of their measured crystals as we scaled the cells. Such steps turned up with Cr, Mn, Fe, Co, Ni, Ge, Mo, Tc, Ru, Pd, In, Sn, W, Re, Tl and Pb, though seldom with some of them."}, "structure": {"cell": {"a": 5.639}, "sites": [["Ga", "4a", 0, 0, 0], ["As", "4c", 0.25, 0.25, 0.25]], "relaxed_in": "r²SCAN+D3", "starting_structure": "a measured one from the Crystallography Open Database", "before_relaxation": {"space_group": "F-43m", "cell": {"a": 5.654}, "sites": [["Ga", "4a", 0, 0, 0], ["As", "4c", 0.25, 0.25, 0.25]]}}, "values": {"volume_Å3_per_atom": 22.41, "density_g_per_cm3": 5.36, "formation_energy_eV_per_atom": -0.448, "band_gap_eV": 1.08, "least_direct_gap_eV": 1.08, "magnetic_order": "none"}, "measured": ["Measured at an unlisted temperature: a = 5.654 Å (Wyckoff, Crystal Structures, volume 1, 1963; COD 9008845). The relaxed volume is 0.8% smaller."], "notes_on_the_results": {"notes": ["Relaxed GaAs: space group F-43m, 2 atoms in the primitive cell, 22.41 Å³ per atom, 5.36 g/cm³", "Neighbours: Ga has 4 As at 2.44 Å [GaAs₄ tetrahedron]. As has 4 Ga at 2.44 Å. The shortest Ga–Ga distance is 3.99 Å.", "Formation energy: −0.448 eV per atom, from α-Ga (space group Cmce) and grey As (space group R-3m).", "Magnetism: no moments survive from a start with parallel spins.", "Band gap (r²SCAN+D3): 1.08 eV, direct, at Γ."]}, "run_times": {"this_calculation": ["r²SCAN+D3 single point, 2 runs (2 atoms): 2 s (1,024 k-points) and 8 s (6×6×6 k-mesh, spin-polarised) on 4 vCPUs (Intel Xeon).", "r²SCAN+D3 relaxation (2 atoms, 7×7×7 k-mesh, 4 steps): 13 s on 4 vCPUs (Intel Xeon).", "r²SCAN+D3 single point with band energies, 2 runs (2 atoms, 6×6×6 k-mesh): 4 s (bands at 2 k-points) and 6 s (bands at 68 k-points) on 4 vCPUs (Intel Xeon).", "s-dftd3, D3 dispersion energies at several volumes (2 atoms): 1 s on 4 vCPUs (AMD EPYC).", "Together these used 2.3 vCPU-minutes."]}}